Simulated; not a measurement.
{"reaction": "[In(C₂H₃N₃)(H₂O)₅]³⁺ + C₂H₃N₃ ⇌ [In(C₂H₃N₃)₂(H₂O)₄]³⁺ + H₂O", "what": "Binding of C₂H₃N₃, to give In(III) with 2 × 1,2,4-triazole, at a net charge of +3", "ligand": {"name": "1,2,4-triazole", "as_a_neutral_molecule": "C₂H₃N₃", "SMILES_without_its_movable_protons,_and_with_its_donors_numbered": "c1[n:3]c[n-:1][n:2]1"}, "about": "An equilibrium in water at 25 °C and infinite dilution, of the sort that decides what wet etches, cleans and polishes dissolve and keep in solution. A complex here has one central atom, and is given in its lowest form found, with whatever number of bound waters that has. Ions and ligands are crossed to fill series, so many of these species would really precipitate, polymerise or react further, or form too slowly to be seen, and none of that is considered.", "series": ["Binding of C₂H₃N₃, to give M(III) with 2 × 1,2,4-triazole, at a net charge of +3", "Binding of L, with a charge of 0, to give In(III) with 2 × L, at a net charge of +3", "Binding of C₂H₃N₃, to give In(III) with n × 1,2,4-triazole, at a net charge of +3"], "method": {"solvent": "There are two models of the water, both inside a continuum. The fuller one gives each solute 12 explicit outer waters, beyond any that are bound to its centre. The other has no outer waters. The continuum has no hydrogen bonds, and hydrates small or highly charged ions too weakly, so without outer waters a reaction that neutralises charge is often too favourable by many powers of ten.", "structures": "The learned potential OrbMol-v2, with a cheap continuum and corrections from DFT, searched the number of bound waters, the donors, the protons' places, the shape and the conformation. The lowest forms were then relaxed in B3LYP-D4 by PySCF, in C-PCM water with SMD's radii, with def2-SVP on H to F, def2-TZVP on heavier atoms (less the main groups' f functions), and diffuse functions on N, chalcogens and halogens. They were ranked by their free energy in ωB97M-V, the main method, less 8 kJ/mol for each bound water, which is our estimate of its gain from outer waters. The lowest was given outer waters, as were any close second and any likely form with one or two more bound waters, which may last only among outer ones. The lowest of those was then taken, by that method and the potential's vibrations, or by DFT's own where those were in doubt. It's used in every method. The model with no outer waters uses the form from which that cluster was begun, which needn't be its own lowest. Except under its clusters, a species is described below as it is with no outer waters.", "outer_waters": "The learned potential searched about 250 arrangements of the outer waters on that form, and B3LYP-D4 relaxed the whole of the likeliest cluster in which the solute keeps its protons and ligands. Its vibrations are from one-sided differences of DFT's forces, less the potential's estimate of their anharmonic error. A solute X has the chemical potential of X(H₂O)₁₂, less that of (H₂O)₁₂ at a twelfth of the liquid's concentration. One minimum so stands for the liquid's many arrangements. Bound waters may come off as it relaxes, which leaves more than 12 outer ones, and those further ones are subtracted at water's own chemical potential. The solute's conformation isn't searched again among the waters, so it may keep an inner hydrogen bond that they would really open. A free ligand, or an ion with only water's ligands, usually has the mean of two or three independent searches. Any CCSD(T) value with outer waters is ωB97M-V's, plus what CCSD(T) changes in the reaction without them, in which each proton is for this counted as H₃O⁺ less H₂O. There is none if a species has another form among the waters.", "free_energies": "All methods share the terms for nuclear motion: a rigid rotor with B3LYP-D4's unscaled harmonic vibrations, from differences of its forces, with Grimme's free-rotor entropy for modes under about 100 cm⁻¹. Small imaginary wavenumbers, which waters' nearly free turns often give, count as real. The terms include the spin's multiplicity and the symmetry number, which for a complex and its clusters is that of its donors on the nearest ideal polyhedron, halved if it's chiral and its ligand isn't. A linear complex has the whole molecule's, if that is larger. Other forms, conformers and orbital degeneracy aren't counted. Solutes are at 1 mol/L, and water is the pure liquid.", "energies": "Final energies are single points by PySCF, in the def2-TZVPD basis with density fitting, in SMD's continuum of water at 25 °C, with SMD18's radii for Br and I and at least 2 Å for each metal. Elements past Kr have def2's scalar-relativistic core potentials, and there is no other relativity, no spin–orbit coupling and no counterpoise correction. The second continuum is C-PCM, with 1.2 times the van der Waals radii (1.32 Å for H, and at least 2.4 Å for metals) and no surface tensions. The values in a vacuum are on the same structures. There most ions with two or more negative charges don't bind their last electrons, which only the basis holds in.", "water": "With outer waters, a water molecule's chemical potential is the step from (H₂O)₁₂ to (H₂O)₁₃, by the means of about 16 searches of each. Without them, it's that of one molecule in the continuum, at 55.34 mol/L.", "properties": "Charges, spins and Wiberg's bond orders are of ωB97M-V's orbitals in SMD, in intrinsic atomic orbitals that are built on the free atoms' Hartree–Fock orbitals. The frontier levels are that calculation's too, where the lowest empty one is often a diffuse state, and the dipole is about the centre of mass.", "tests": "Of 464 species that were searched again with twice the starts, 13 came out over 14 kJ/mol lower with outer waters, which is 2.5 powers of ten in a constant, and 13 as much higher. The largest fall was 25 kJ/mol. Of 925 searches of outer waters on ions that had several, 1 ended over 25 kJ/mol above their middle one, or the lower of two. Such a stray is left out, but wouldn't be noticed in a complex with a ligand, which nearly always has only one. In 189 reactions with no outer waters, ωB97M-V/def2-QZVPPD was 2.9 kJ/mol from the main method on average (4.2% of their free energies' mean size). In 189 reactions with no outer waters, ωB97M-V by Psi4 was 0.9 kJ/mol from the main method on average (1.3% of their free energies' mean size).", "runs": "The runs below include those on rival forms, whose warnings needn't apply to the forms that are used."}, "doubts": ["Some of these results are doubtful; see the notes after them."], "results": [{"model": "with 12 outer waters", "equation": "[In(C₂H₃N₃)(H₂O)₅]³⁺ + C₂H₃N₃ ⇌ [In(C₂H₃N₃)₂(H₂O)₄]³⁺ + H₂O", "known_error": "Against 553 binding constants that were measured, or follow from measured constants, ωB97M-V's values with 12 outer waters were 2.5 powers of ten off on average (50% of their mean size), with a mean error of +1.8. The other methods' average misses were: PBE0-D3(BJ) 3.3, r²SCAN-D4 2.9, CCSD(T) 2.5 (on 131). Between like-charged cases that differ only in the ion or the ligand, the 2741 changes were off by 67% of their measured mean size, and 92% of the 1754 of a power of ten or more had the right sign. Within one oxidation state, the 2708 changes were off by 67% of their measured mean size, and 92% of the 1736 of a power of ten or more had the right sign. The check of ωB97M-V, whose marks were 2 powers of ten, 50% and 85%, was missed. For the 270 with a ligand that we class, like this one, as binding by one donor, the mean error was +0.3, with a standard deviation of 1.9. For the 17 with this ion, the mean error was +0.4, with a standard deviation of 2.4. Too few have this case's charges or this ligand to give an error for those.", "scatter": "Independent searches of one solute's outer waters scatter by about 6 kJ/mol, which here is a standard deviation of about 1.5 in the value.", "log₁₀ K of binding": {"ωB97M-V": 1.2, "PBE0-D3(BJ)": 0.9, "r²SCAN-D4": 0.8}, "agreement": "The 3 methods agree in sign, and span 0.4, or 33% of ωB97M-V's value. They share the structures and the model of the water, whose errors aren't in that spread."}, {"model": "with no outer waters", "equation": "[In(C₂H₃N₃)(H₂O)₅]³⁺ + C₂H₃N₃ ⇌ [In(C₂H₃N₃)₂(H₂O)₄]³⁺ + H₂O", "known_error": "Against 553 binding constants that were measured, or follow from measured constants, ωB97M-V's values with no outer waters were 9.3 powers of ten off on average (185% of their mean size), with a mean error of +9.3. The other methods' average misses were: PBE0-D3(BJ) 10.0, r²SCAN-D4 10.1, LC-ωPBE-D3(BJ) 10.4, CCSD(T) 9.1 (on 188). Between like-charged cases that differ only in the ion or the ligand, the 2741 changes were off by 121% of their measured mean size, and 93% of the 1754 of a power of ten or more had the right sign. Within one oxidation state, the 2708 changes were off by 120% of their measured mean size, and 93% of the 1736 of a power of ten or more had the right sign. The check of ωB97M-V, whose marks were 2 powers of ten, 50% and 85%, was missed. For the 270 with a ligand that we class, like this one, as binding by one donor, the mean error was +6.9, with a standard deviation of 5.1. For the 17 with this ion, the mean error was +11.2, with a standard deviation of 5.1. Too few have this case's charges or this ligand to give an error for those.", "log₁₀ K of binding": {"ωB97M-V": 1.1, "PBE0-D3(BJ)": 1.7, "r²SCAN-D4": 0.9, "LC-ωPBE-D3(BJ)": 2.1}, "agreement": "The 4 methods agree in sign, and span 1.2, or 109% of ωB97M-V's value. They share the structures and the model of the water, whose errors aren't in that spread.", "in_another_continuum": {"ωB97M-V in C-PCM": 6.1}}], "free_energy's_parts_kJ_per_mol": {"ωB97M-V energy in a vacuum": -238.0, "ωB97M-V SMD solvation": 208.1, "B3LYP-D4 nuclear motion, with spin and symmetry": 23.6, "total with no outer waters": -6.4, "ωB97M-V change to the model with outer waters": -0.5, "total with 12 outer waters": -6.9}, "species": [{"species": "[In(C₂H₃N₃)(H₂O)₅]³⁺", "spin": "singlet", "coordination_number": 6, "shape": "octahedral", "opposite_each_other": ["H₂O and H₂O", "H₂O and H₂O", "H₂O and ring N (like atom 1) of C₂H₃N₃"], "bonds_to_the_centre": [{"donor": "ring N (like atom 1) of C₂H₃N₃", "B3LYP-D4_lengths_Å": [2.194], "ωB97M-V_bond_orders": [0.41]}, {"donor": "H₂O", "B3LYP-D4_lengths_Å": [2.203, 2.206, 2.207, 2.22, 2.22], "ωB97M-V_bond_orders": [0.32, 0.32, 0.32, 0.32, 0.31]}], "ωB97M-V_charges_e": {"In": 1.71, "C₂H₃N₃": 0.35, "H₂O, on average": 0.19}, "the_ligands'_movable_protons_are_on": {"ring N (like atom 3)": 1}, "most_positive_proton": {"on": "O", "ωB97M-V_charge_e": 0.449, "B3LYP-D4_bond_length_Å": 0.974}, "ωB97M-V_levels_eV": {"highest filled": -11.059, "lowest empty": -0.117}, "ωB97M-V_dipole_D": 6.02, "ωB97M-V_SMD_solvation_energy_kJ_per_mol": -1783.0, "B3LYP-D4_zero_point_energy_kJ_per_mol": 490.2, "symmetry_number": 4, "searched": {"relaxations by the learned potential": 528, "constitutions ranked by DFT": 48, "forms that DFT began to relax": 10}, "other_forms": [{"form": "[In(C₂H₃N₃)(H₂O)₆]³⁺", "spin": "singlet", "shape": "pentagonal bipyramidal", "donors": {"ring N (like atom 3) of C₂H₃N₃": 1, "H₂O": 6}, "the_ligands'_movable_protons_are_on": {"ring N (like atom 1)": 1}, "free_energy_above_it_with_no_outer_waters_kJ_per_mol": {"ωB97M-V": 8.4, "PBE0-D3(BJ)": 14.9, "r²SCAN-D4": 7.3, "LC-ωPBE-D3(BJ)": 15.8}}], "forms_compared_with_outer_waters": {"about": "Each is from its own search, and as DFT left it. Their free energies are by ωB97M-V and the learned potential's vibrations, and are unsure by about 10 kJ/mol. ", "forms": [{"form": "[In(C₂H₃N₃)(H₂O)₅]³⁺", "spin": "singlet", "shape": "octahedral", "donors": {"ring N (like atom 1) of C₂H₃N₃": 1, "H₂O": 5}, "the_ligands'_movable_protons_are_on": {"ring N (like atom 3)": 1}, "free_energy_kJ_per_mol": 0}, {"form": "[In(C₂H₃N₃)(H₂O)₆]³⁺", "spin": "singlet", "shape": "pentagonal bipyramidal", "donors": {"ring N (like atom 3) of C₂H₃N₃": 1, "H₂O": 6}, "the_ligands'_movable_protons_are_on": {"ring N (like atom 1)": 1}, "free_energy_kJ_per_mol": 8}]}, "its_clusters_with_outer_waters": [{"hydrogen_bonds_given_to_the_outer_waters": 10, "hydrogen_bonds_taken_from_them": 1, "ωB97M-V_charge_on_them_e": 0.84, "B3LYP-D4_bonds_to_the_centre_Å": {"ring N (like atom 1) of C₂H₃N₃": [2.218], "H₂O": [2.163, 2.188, 2.209, 2.231, 2.237]}, "ωB97M-V_chemical_potential_less_that_with_no_outer_waters_kJ_per_mol": -63.1}]}, {"species": "C₂H₃N₃", "spin": "singlet", "the_ligands'_movable_protons_are_on": {"ring N (like atom 1)": 1}, "most_positive_proton": {"on": "N", "ωB97M-V_charge_e": 0.378, "B3LYP-D4_bond_length_Å": 1.02}, "ωB97M-V_most_negative_donor's_charge_e": -0.51, "ωB97M-V_levels_eV": {"highest filled": -10.079, "lowest empty": 1.347}, "ωB97M-V_dipole_D": 4.02, "ωB97M-V_SMD_solvation_energy_kJ_per_mol": -46.5, "B3LYP-D4_zero_point_energy_kJ_per_mol": 157.5, "symmetry_number": 1, "searched": {"relaxations by the learned potential": 132, "constitutions ranked by DFT": 2, "forms that DFT began to relax": 2}, "its_clusters_with_outer_waters": [{"hydrogen_bonds_given_to_the_outer_waters": 1, "hydrogen_bonds_taken_from_them": 3, "ωB97M-V_charge_on_them_e": -0.1, "ωB97M-V_chemical_potential_less_that_with_no_outer_waters_kJ_per_mol": 20.5}, {"hydrogen_bonds_given_to_the_outer_waters": 1, "hydrogen_bonds_taken_from_them": 3, "ωB97M-V_charge_on_them_e": -0.1, "ωB97M-V_chemical_potential_less_that_with_no_outer_waters_kJ_per_mol": 21.4}, {"hydrogen_bonds_given_to_the_outer_waters": 1, "hydrogen_bonds_taken_from_them": 2, "ωB97M-V_charge_on_them_e": -0.1, "ωB97M-V_chemical_potential_less_that_with_no_outer_waters_kJ_per_mol": 20.8}]}, {"species": "[In(C₂H₃N₃)₂(H₂O)₄]³⁺", "spin": "singlet", "coordination_number": 6, "shape": "octahedral", "opposite_each_other": ["H₂O and H₂O", "H₂O and H₂O", "ring N (like atom 1) of C₂H₃N₃ and ring N (like atom 1) of C₂H₃N₃"], "bonds_to_the_centre": [{"donor": "ring N (like atom 1) of C₂H₃N₃", "B3LYP-D4_lengths_Å": [2.198, 2.199], "ωB97M-V_bond_orders": [0.41, 0.41]}, {"donor": "H₂O", "B3LYP-D4_lengths_Å": [2.223, 2.227, 2.237, 2.24], "ωB97M-V_bond_orders": [0.3, 0.3, 0.3, 0.3]}], "ωB97M-V_charges_e": {"In": 1.63, "C₂H₃N₃, on average": 0.35, "H₂O, on average": 0.17}, "the_ligands'_movable_protons_are_on": {"ring N (like atom 3)": 2}, "most_positive_proton": {"on": "O", "ωB97M-V_charge_e": 0.447, "B3LYP-D4_bond_length_Å": 0.973}, "ωB97M-V_levels_eV": {"highest filled": -11.041, "lowest empty": 0.119}, "ωB97M-V_dipole_D": 3.57, "ωB97M-V_SMD_solvation_energy_kJ_per_mol": -1590.6, "B3LYP-D4_zero_point_energy_kJ_per_mol": 588.1, "symmetry_number": 8, "searched": {"relaxations by the learned potential": 792, "constitutions ranked by DFT": 78, "forms that DFT began to relax": 11}, "other_forms": [{"form": "[In(C₂H₃N₃)₂(H₂O)₅]³⁺", "spin": "singlet", "shape": "pentagonal bipyramidal", "donors": {"ring N (like atom 3) of C₂H₃N₃": 2, "H₂O": 5}, "the_ligands'_movable_protons_are_on": {"ring N (like atom 1)": 2}, "free_energy_above_it_with_no_outer_waters_kJ_per_mol": {"ωB97M-V": -0.8, "PBE0-D3(BJ)": 7.0, "r²SCAN-D4": 0.5, "LC-ωPBE-D3(BJ)": 5.9}}], "B3LYP-D4_harmonic_wavenumbers_cm⁻¹": "34 36 38 50 74 84 100 106 123 128 132 141 147 158 165 196 206 210 269 306 332 335 354 359 362 497 501 588 601 634 636 665 680 696 697 707 709 786 799 892 893 915 917 979 979 994 996 1078 1078 1122 1125 1165 1166 1230 1231 1351 1352 1444 1446 1543 1545 1564 1567 1580 1581 1583 1588 3288 3289 3294 3296 3457 3459 3565 3567 3719 3723 3766 3768 3792 3796", "B3LYP-D4_atoms_Å": "In 0.000 0.000 0.000; C 2.577 -0.871 3.239; N 3.460 -0.048 2.606; C 2.851 0.389 1.488; N 1.646 -0.148 1.448; N 1.467 -0.944 2.549; H 2.783 -1.382 4.178; H 3.283 1.065 0.753; C -3.677 1.093 -1.785; N -3.427 0.069 -2.649; C -2.255 -0.477 -2.276; N -1.815 0.191 -1.226; N -2.706 1.182 -0.912; H -4.558 1.730 -1.832; H -1.764 -1.319 -2.760; O -0.940 -1.506 1.360; O -0.867 1.789 1.031; O 0.712 -1.660 -1.302; O 1.241 1.325 -1.282; H 4.403 0.194 2.917; H -4.013 -0.229 -3.431; H -0.321 -1.595 2.124; H -1.804 -1.247 1.726; H -1.746 1.939 0.607; H -1.032 1.671 1.983; H 1.680 -1.731 -1.382; H 0.400 -2.543 -1.036; H 0.994 1.321 -2.224; H 1.248 2.259 -1.010", "forms_compared_with_outer_waters": {"about": "Each is from its own search, and as DFT left it. Their free energies are by ωB97M-V and the learned potential's vibrations, and are unsure by about 10 kJ/mol. ", "forms": [{"form": "[In(C₂H₃N₃)₂(H₂O)₄]³⁺", "spin": "singlet", "shape": "octahedral", "donors": {"ring N (like atom 1) of C₂H₃N₃": 2, "H₂O": 4}, "the_ligands'_movable_protons_are_on": {"ring N (like atom 3)": 2}, "free_energy_kJ_per_mol": 0}, {"form": "[In(C₂H₃N₃)₂(H₂O)₅]³⁺", "spin": "singlet", "shape": "pentagonal bipyramidal", "donors": {"ring N (like atom 3) of C₂H₃N₃": 2, "H₂O": 5}, "the_ligands'_movable_protons_are_on": {"ring N (like atom 1)": 2}, "free_energy_kJ_per_mol": 5}]}, "its_clusters_with_outer_waters": [{"hydrogen_bonds_given_to_the_outer_waters": 9, "hydrogen_bonds_taken_from_them": 4, "ωB97M-V_charge_on_them_e": 0.64, "B3LYP-D4_bonds_to_the_centre_Å": {"ring N (like atom 1) of C₂H₃N₃": [2.215, 2.227], "H₂O": [2.189, 2.211, 2.213, 2.253]}, "ωB97M-V_chemical_potential_less_that_with_no_outer_waters_kJ_per_mol": -51.7}], "the_first_cluster's_B3LYP-D4_atoms_Å": "In 0.000 0.000 0.000; C 3.461 -0.126 2.494; N 4.036 0.643 1.531; C 3.098 0.816 0.580; N 2.004 0.179 0.953; N 2.225 -0.419 2.163; H 3.967 -0.443 3.404; H 3.226 1.384 -0.338; C -4.195 -0.569 -0.741; N -3.827 -0.249 -2.009; C -2.499 -0.044 -1.972; N -2.077 -0.233 -0.734; N -3.148 -0.564 0.049; H -5.216 -0.794 -0.437; H -1.878 0.228 -2.822; O -0.295 -1.413 1.730; O -0.536 1.784 1.192; O 0.592 -1.719 -1.261; O 0.523 1.353 -1.640; H 5.015 1.020 1.523; H -4.451 -0.178 -2.851; H 0.477 -1.272 2.325; H -1.142 -1.296 2.250; H -1.498 2.066 1.219; H -0.266 1.700 2.158; H 1.586 -1.757 -1.408; H 0.322 -2.575 -0.821; H 1.193 1.029 -2.313; H 0.831 2.228 -1.281; O 0.007 1.575 3.764; H -0.933 1.450 4.041; H 0.442 0.723 3.926; O -3.059 2.520 1.555; H -3.082 2.205 2.490; H -3.148 3.484 1.608; O 2.147 0.343 -3.459; H 1.467 -0.229 -3.888; H 2.515 0.937 -4.156; O 6.621 1.594 1.569; H 6.695 2.559 1.502; H 7.177 1.254 0.849; O 3.171 1.999 -5.394; H 4.142 2.017 -5.419; H 2.915 2.928 -5.276; O -2.717 -1.068 2.712; H -3.013 -0.907 1.771; H -3.178 -1.866 3.012; O 3.179 -1.549 -1.793; H 3.009 -0.843 -2.462; H 3.542 -2.295 -2.295; O -0.173 -3.783 0.230; H -0.331 -3.126 0.941; H -1.046 -4.153 0.023; O -2.719 1.301 4.015; H -2.824 0.384 3.657; H -3.278 1.354 4.805; O 0.050 -1.352 -4.016; H 0.238 -2.173 -4.495; H 0.105 -1.594 -3.066; O -5.517 -0.084 -4.170; H -5.273 -0.667 -4.906; H -5.565 0.803 -4.563; O 1.027 3.603 -0.261; H 1.926 3.664 0.097; H 0.511 3.130 0.428"}], "notes_on_the_results": {"doubts": ["[In(C₂H₃N₃)(H₂O)₅]³⁺: In a cluster with outer waters: It has an imaginary wavenumber of 117i cm⁻¹, which was counted as real, so it may not be a minimum."]}, "run_times": ["a search by a learned potential (OrbMol-v2, with a cheap continuum), with single points by B3LYP-D4 in C-PCM water in PySCF, 3 runs (3 to 27 atoms): 18 to 668 s each on 8 vCPUs (AMD EPYC).", "relaxation of the likeliest forms by B3LYP-D4 in C-PCM water, in PySCF, 2 runs (26 to 27 atoms): 120 to 899 s each on 8 vCPUs (AMD EPYC).", "a search by a learned potential (OrbMol-v2, with a cheap continuum), with single points and forces by B3LYP-D4 in C-PCM water in PySCF, 2 runs (27 to 30 atoms): 754 to 841 s each on 8 vCPUs (AMD EPYC).", "relaxation of the likeliest forms by B3LYP-D4 in C-PCM water, in PySCF, 4 runs (29 to 32 atoms): 326 to 1,047 s each on 16 vCPUs (AMD EPYC).", "relaxation of the likeliest forms by B3LYP-D4 in C-PCM water, in PySCF, 2 runs (3 to 8 atoms): 17 to 44 s each on 4 vCPUs (AMD EPYC).", "vibrations by B3LYP-D4 in C-PCM water, in PySCF, 2 runs (3 to 8 atoms): 5 to 62 s each on 4 vCPUs (AMD EPYC).", "def2-TZVPD single points in PySCF, in four functionals in SMD water, and in ωB97M-V also in C-PCM and a vacuum, 6 runs (3 to 27 atoms): 11 to 1,331 s each on 4 vCPUs (AMD EPYC).", "def2-TZVPD single points in PySCF, in four functionals in SMD water, and in ωB97M-V also in C-PCM and a vacuum, 8 runs (26 to 32 atoms): 662 to 1,259 s each on 8 vCPUs (AMD EPYC).", "vibrations by B3LYP-D4 in C-PCM water, in PySCF, 4 runs (24 to 29 atoms): 786 to 1,708 s each on 16 vCPUs (AMD EPYC, Intel Xeon).", "a search of outer waters by a learned potential (OrbMol-v2, with a cheap continuum), 7 runs (44 to 68 atoms): 694 to 1,613 s each on 32 vCPUs (AMD EPYC, Intel Xeon).", "relaxation with outer waters by B3LYP-D4 in C-PCM water, in PySCF, 4 runs (44 to 60 atoms): 395 to 981 s each on 16 vCPUs (AMD EPYC, Intel Xeon).", "def2-TZVPD single points in PySCF, in three functionals in SMD water, 4 runs (60 to 68 atoms): 921 to 1,487 s each on 32 vCPUs (AMD EPYC, Intel Xeon).", "relaxation with outer waters by B3LYP-D4 in C-PCM water, in PySCF, 3 runs (63 to 68 atoms): 977 to 1,747 s each on 32 vCPUs (AMD EPYC).", "vibrations with outer waters by B3LYP-D4 in C-PCM water, in PySCF, 10 runs (44 to 65 atoms): 1,163 to 4,099 s each on 32 vCPUs (AMD EPYC, Intel Xeon).", "def2-TZVPD single points in PySCF, in three functionals in SMD water, 3 runs (44 atoms): 509 to 604 s each on 16 vCPUs (AMD EPYC).", "a search by a learned potential (OrbMol-v2, with a cheap continuum), with single points by B3LYP-D4 in C-PCM water in PySCF (32 atoms): 692 s on 16 vCPUs (Intel Xeon).", "a search by a learned potential (OrbMol-v2, with a cheap continuum), with single points and forces by B3LYP-D4 in C-PCM water in PySCF, 2 runs (32 atoms): 1,347 to 1,493 s each on 16 vCPUs (AMD EPYC).", "vibrations by B3LYP-D4 in C-PCM water, in PySCF (32 atoms): 1,039 s on 32 vCPUs (Intel Xeon)."]}